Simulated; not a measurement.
{"formula": "MgCdTe2", "space_group": "I-42d", "property": "piezoelectric response", "method": {"name": "r²SCAN+rVV10, from the Berry phases and stresses of strained cells, the Born charges and the vibrations at Γ, at 0 K, with the response to a field in r²SCAN", "program": "dft", "known_error": "In our tests of r²SCAN on three crystals like wurtzite, d₃₃ was 2 to 20% from the measured one, and a soft crystal's coefficients, or those whose electrons' and atoms' parts largely cancel, can be much further off."}, "notes": ["The coefficients are the independent ones of one domain, in Voigt's notation, with x along a and y in the plane of a and b. e is for a held strain, and d for a free crystal.", "The values leave out spin–orbit coupling.", "The remaining notes are on the crystal's structure and ground state.", "The gap in r²SCAN+rVV10 is typically 20 to 30% too narrow, by our tests.", "With spin–orbit coupling a gap in r²SCAN+rVV10 is usually too narrow, so it needn't be nearer the real one than the gap without."], "caution": "Some of these results are doubtful; see the notes after them.", "values": {"largest_longitudinal_e_C_per_m2": 0.14, "largest_longitudinal_d_pC_per_N": 3.7, "largest_shear_d_pC_per_N": 6.6, "size_of_hydrostatic_d_pC_per_N": 0.0, "largest_longitudinal_g_mV_m_per_N": 47.9, "largest_thickness_coupling_k2_percent": 0.4, "largest_shear_thickness_coupling_k2_percent": 1.1, "largest_clamped_film_e31f_C_per_m2": 0.13, "largest_harvesting_figure_GPa": 0.2, "e_C_per_m2": {"e14": 0.12, "e36": 0.11}, "d_pC_per_N": {"d14": 6.6, "d36": 6.1}, "elastic_constants_GPa": {"C11": 50.8, "C12": 35.3, "C13": 35.4, "C33": 51.4, "C44": 18.9, "C66": 18.8}}, "structure": {"cell": {"a": 6.471, "c": 12.977}, "sites": [["Mg", "4a", 0, 0, 0], ["Cd", "4b", 0, 0, 0.5], ["Te", "8d", 0.2441, 0.25, 0.125]], "relaxed_in": "r²SCAN+rVV10", "starting_structure": "a calculated one from the Materials Project"}, "ground_state": {"method": "r²SCAN+rVV10", "program": "dft", "energy_above_hull_meV_per_atom": 3, "magnetic_order": "none"}, "notes_on_the_results": {"notes": ["The longitudinal e is largest in size along (x, y, z) = (0.58, 0.58, 0.58), at +0.14 C/m². Of that, −0.59 comes from the electrons with the atoms held, and +0.73 from the atoms' shifts.", "A plate's most nearly longitudinal thickness vibration has a coupling k² of up to 0.4%, with the plate's normal along (x, y, z) = (0.58, 0.58, 0.57). Along it, the static permittivity with the cell held is 8.6, and the stiffness against stretching is 66 GPa. A shear thickness vibration's k² is up to 1.1%, with the normal along the lattice's [110]. Its motion is along (x, y, z) = (0.00, 0.00, 1.00), with an e of 0.12 C/m² in size and a stiffness at zero field of 18.9 GPa. The static permittivity along that normal is 8.6.", "In a film that its substrate holds in the plane, the transverse coefficient e₃₁,f, which is the charge on its faces for a stretch in the plane, is up to 0.13 C/m² in size, with the film's normal along (x, y, z) = (0.58, 0.58, 0.58). With that normal, e₃₁,f is −0.13 C/m² for any stretch in the plane. Of the −0.13, +0.54 comes from the electrons with the atoms held, and −0.67 from the atoms' shifts. The harvesting figure e₃₁,f²/ε is up to 0.2 GPa, with the normal along (x, y, z) = (0.58, 0.58, 0.58), where the film's relative permittivity is 8.7.", "In size, the largest longitudinal d is 3.7 pC/N, along (x, y, z) = (0.58, 0.58, 0.58). The largest voltage coefficient g of a plate with electrodes on its faces, which is d over the free crystal's permittivity, both along its normal, is 47.9 mV m/N, along (x, y, z) = (0.58, 0.58, 0.58). The largest shear coefficient of any cut is 6.6 pC/N in size, with the field along a, and the shear in the plane normal to the field. The crystal isn't polar, so an equal pressure on all sides gives no polarisation.", "The electrons' and the atoms' parts largely cancel, so e and the figures that follow from it are rough."]}, "run_times": {"this_property": ["r²SCAN+rVV10 finite-difference Γ-point phonons with their ground state (8 atoms, 75 k-points): 41 s on 16 vCPUs (AMD EPYC).", "r²SCAN DFPT permittivity and Born charges with their ground state (8 atoms, 75 k-points, 75-point k-mesh for the density and further k-points of its own for the field's response): 31 s on 16 vCPUs (AMD EPYC).", "r²SCAN+rVV10 single point with Berry-phase polarisation, 5 runs (8 atoms, 4×4×4 k-mesh): 56 to 81 s each on 4 vCPUs (AMD EPYC), summing to 5.7 min.", "Together these used 42 vCPU-minutes."]}}